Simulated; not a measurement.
{"formula": "MgTiCoPt", "space_group": "F-43m", "property": "altermagnetism and spin splitting", "method": {"name": "r²SCAN", "program": "dft", "known_error": "Its classing of a given order agreed with a second analysis for all 137 antiferromagnets in our tests, so it is as sure as the calculated order and structure."}, "notes": ["The values leave out spin–orbit coupling.", "The remaining notes are on the crystal's structure and ground state.", "r²SCAN puts the magnetic metals Cr, Fe and Co too low in energy beside many of their compounds, so one that has been made can seem unstable, most of all where that element is among its competing phases.", "r²SCAN can give a metal moments that are too large, or that the real one lacks, and can choose the wrong order."], "structure": {"cell": {"a": 6.153}, "sites": [["Mg", "4a", 0, 0, 0], ["Ti", "4b", 0.5, 0.5, 0.5], ["Co", "4c", 0.25, 0.25, 0.25], ["Pt", "4d", 0.75, 0.75, 0.75]], "relaxed_in": "r²SCAN", "starting_structure": "a calculated one from the Alexandria database"}, "values": {"is_altermagnet": false, "largest_spin_moment_within_a_sphere_μB": 1.57}, "ground_state": {"method": "r²SCAN", "program": "dft", "energy_above_hull_meV_per_atom": 37, "magnetic_order": "antiferromagnetic"}, "notes_on_the_results": {"notes": ["In the calculated order, spins are opposed in 2/3 of the Co–Co pairs at 4.35 Å and in none at 6.15 Å. The real crystal's pattern can be another.", "It isn't an altermagnet, since a translation takes one spin's atoms to the other's, which makes the two spins' bands the same at every k-point. None of the orders that were searched is one."]}}